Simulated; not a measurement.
{"formula": "TlCdVBr6", "space_group": "C2", "property": "effective masses", "method": {"name": "r²SCAN+U+rVV10 without spin–orbit coupling or phonons, as the bare bands' conductivity masses, averaged over each edge's carriers at 300 K", "program": "The DFT code and BoltzTraP2 26.3.1"}, "notes": ["A carrier's mass is the harmonic mean over directions.", "The distance to the next band is the least at one k-point, among the states within 0.1 eV of the edge.", "Spin–orbit coupling on its heavy atoms can change the masses markedly.", "The moments are held in their order, which a real crystal may have lost at 300 K. Another order, even of nearly the same energy, can halve or double a heavy mass.", "These masses can depend strongly on the U, and with the same U two codes differed by a quarter in one of our tests. Real carriers in such a crystal may hop as small polarons, which are left out.", "The remaining notes are on the crystal's structure and ground state.", "In our tests on five chlorides and bromides, the gap in r²SCAN with a U was up to 1.5 eV too narrow.", "r²SCAN+U+rVV10 can choose the wrong magnetic order, or give one to a crystal that really has none.", "With a U, an order of the d orbitals can distort a crystal far more than it really does."], "caution": "Some of these results are doubtful; see the notes after them.", "structure": {"cell": {"a": 6.933, "b": 11.998, "c": 6.909, "beta": 90.75}, "sites": [["Tl", "2a", 0, 0, 0], ["Cd", "2b", 0, 0.3322, 0.5], ["V", "2b", 0, 0.6676, 0.5], ["Br", "4c", 0.1212, 0.5101, 0.7225], ["Br", "4c", 0.1705, 0.806, 0.7207], ["Br", "4c", 0.2021, 0.179, 0.718]], "relaxed_in": "r²SCAN+U+rVV10 (U = 1 eV on V)", "starting_structure": "a calculated one from the Alexandria database"}, "values": {"electron_mass_mₑ": 7.3, "electron_masses_by_direction_mₑ": {"at 20° from the normal to the bc plane": 4.0, "at 20° from c": 11, "along b": 14}, "electron_density_of_states_mass_mₑ": 4.7, "effective_density_of_conduction_states_at_300_K_per_cm3": 2.5e+20, "distance_to_the_next_conduction_band_of_its_spin_eV": 1.15, "hole_mass_mₑ": 2.1, "hole_masses_by_direction_mₑ": {"at 20° from [101]": 1.2, "at 20° from [10−1]": 2.7, "along b": 3.7}, "hole_density_of_states_mass_mₑ": 3.5, "effective_density_of_valence_states_at_300_K_per_cm3": 1.6e+20, "distance_to_the_next_valence_band_of_its_spin_eV": 0.01}, "ground_state": {"method": "r²SCAN+U+rVV10", "program": "dft", "energy_above_hull_meV_per_atom": 50, "magnetic_order": "antiferromagnetic"}, "notes_on_the_results": {"notes": ["The gap of these bands, 1.22 eV, is well under HSE06's, 2.11, but HSE06 can overstate the gaps of such compounds, so either may be the nearer.", "The magnetic cell is twice as large as the crystal's primitive cell. That folds the bands, so the next band can be the same one, brought from another wavevector.", "The remaining notes are on the crystal's structure and ground state.", "The crystal's relaxation began in space group P312 with 9 atoms in the primitive cell, and didn't keep that symmetry."], "on_the_method": {"known_error": "We have no test on magnets or on bands as narrow as its electrons', whose masses depend strongly on the functional and the U, and whose real carriers often hop as small polarons."}}, "run_times": {"this_property": ["r²SCAN+U+rVV10 single point with band energies, 7 runs (18 atoms, 80 k-points, spin-polarised): from 34 s (bands at 19 k-points) to 7.4 min (bands at 320 k-points) on 16 vCPUs (Intel Xeon), summing to 23 min.", "BoltzTraP2, band interpolation and Boltzmann transport (18 atoms, 10 bands, 504 irreducible k-points): 17 s on 4 vCPUs (AMD EPYC).", "Together these used 6.1 vCPU-hours."]}}